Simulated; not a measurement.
{"reaction": "[WO₂(H₃SiO₄)₂(H₂O)₂] ⇌ [WO₂(H₃SiO₄)₂(OH)(H₂O)]⁻ + H⁺", "what": "Loss of a proton from W(VI) with 2 × silicate, at a net charge of 0", "ligand": {"name": "silicate", "as_a_neutral_molecule": "H₄SiO₄", "SMILES_without_its_movable_protons,_and_with_its_donors_numbered": "[O-:1][Si]([O-:2])([O-:3])[O-:4]"}, "about": "An equilibrium in water at 25 °C and infinite dilution, of the sort that decides what wet etches, cleans and polishes dissolve and keep in solution. A complex here has one central atom, and is given in its lowest form found, with whatever number of bound waters that has. Ions and ligands are crossed to fill series, so many of these species would really precipitate, polymerise or react further, or form too slowly to be seen, and none of that is considered.", "series": ["Loss of a proton from M(VI) with 2 × silicate, at a net charge of 0", "Loss of a proton from W(VI) with 2 × L, at a net charge of 0", "Loss of a proton from W(VI) with n × silicate, at a net charge of 0", "Loss of a proton from W(VI) with 2 × silicate, at a net charge of q"], "method": {"solvent": "There are two models of the water, both inside a continuum. The fuller one gives each solute 12 explicit outer waters, beyond any that are bound to its centre. The other has no outer waters. The continuum has no hydrogen bonds, and hydrates small or highly charged ions too weakly, so without outer waters a reaction that neutralises charge is often too favourable by many powers of ten.", "structures": "The learned potential OrbMol-v2, with a cheap continuum and corrections from DFT, searched the number of bound waters, the donors, the protons' places, the shape and the conformation. The lowest forms were then relaxed in B3LYP-D4 by PySCF, in C-PCM water with SMD's radii, with def2-SVP on H to F, def2-TZVP on heavier atoms (less the main groups' f functions), and diffuse functions on N, chalcogens and halogens. They were ranked by their free energy in ωB97M-V, the main method, less 8 kJ/mol for each bound water, which is our estimate of its gain from outer waters. The lowest was given outer waters, as were any close second and any likely form with one or two more bound waters, which may last only among outer ones. The lowest of those was then taken, by that method and the potential's vibrations, or by DFT's own where those were in doubt. It's used in every method. The model with no outer waters uses the form from which that cluster was begun, which needn't be its own lowest. Except under its clusters, a species is described below as it is with no outer waters.", "outer_waters": "The learned potential searched about 250 arrangements of the outer waters on that form, and B3LYP-D4 relaxed the whole of the likeliest cluster in which the solute keeps its protons and ligands. Its vibrations are from one-sided differences of DFT's forces, less the potential's estimate of their anharmonic error. A solute X has the chemical potential of X(H₂O)₁₂, less that of (H₂O)₁₂ at a twelfth of the liquid's concentration. One minimum so stands for the liquid's many arrangements. Bound waters may come off as it relaxes, which leaves more than 12 outer ones, and those further ones are subtracted at water's own chemical potential. The solute's conformation isn't searched again among the waters, so it may keep an inner hydrogen bond that they would really open. A free ligand, or an ion with only water's ligands, usually has the mean of two or three independent searches. Any CCSD(T) value with outer waters is ωB97M-V's, plus what CCSD(T) changes in the reaction without them, in which each proton is for this counted as H₃O⁺ less H₂O. There is none if a species has another form among the waters.", "free_energies": "All methods share the terms for nuclear motion: a rigid rotor with B3LYP-D4's unscaled harmonic vibrations, from differences of its forces, with Grimme's free-rotor entropy for modes under about 100 cm⁻¹. Small imaginary wavenumbers, which waters' nearly free turns often give, count as real. The terms include the spin's multiplicity and the symmetry number, which for a complex and its clusters is that of its donors on the nearest ideal polyhedron, halved if it's chiral and its ligand isn't. A linear complex has the whole molecule's, if that is larger. Other forms, conformers and orbital degeneracy aren't counted. Solutes are at 1 mol/L, and water is the pure liquid.", "stand_ins": "So it searched again, with a closed-shell element standing in for the centre, for the outer waters of [WO₂(H₃SiO₄)₂(H₂O)₂], and for the forms and outer waters of [WO₂(H₃SiO₄)₂(OH)]⁻. DFT relaxed both results with the real element, and the second was taken if it was clearly lower or a new form.", "energies": "Final energies are single points by PySCF, in the def2-TZVPD basis with density fitting, in SMD's continuum of water at 25 °C, with SMD18's radii for Br and I and at least 2 Å for each metal. Elements past Kr have def2's scalar-relativistic core potentials, and there is no other relativity, no spin–orbit coupling and no counterpoise correction. The second continuum is C-PCM, with 1.2 times the van der Waals radii (1.32 Å for H, and at least 2.4 Å for metals) and no surface tensions. The values in a vacuum are on the same structures. There most ions with two or more negative charges don't bind their last electrons, which only the basis holds in.", "water": "With outer waters, a water molecule's chemical potential is the step from (H₂O)₁₂ to (H₂O)₁₃, by the means of about 16 searches of each. Without them, it's that of one molecule in the continuum, at 55.34 mol/L.", "protons": "With outer waters, the proton's chemical potential is calculated, as the step from (H₂O)₁₂ to H⁺(H₂O)₁₂. Without them it isn't calculated: its hydration free energy is −1112.5 kJ/mol, which Tissandier and colleagues derived from measurements (as given by Kelly, Cramer and Truhlar, J. Phys. Chem. B 111, 408).", "properties": "Charges, spins and Wiberg's bond orders are of ωB97M-V's orbitals in SMD, in intrinsic atomic orbitals that are built on the free atoms' Hartree–Fock orbitals. The frontier levels are that calculation's too, where the lowest empty one is often a diffuse state, and the dipole is about the centre of mass.", "tests": "Of 464 species that were searched again with twice the starts, 13 came out over 14 kJ/mol lower with outer waters, which is 2.5 powers of ten in a constant, and 13 as much higher. The largest fall was 25 kJ/mol. Of 925 searches of outer waters on ions that had several, 1 ended over 25 kJ/mol above their middle one, or the lower of two. Such a stray is left out, but wouldn't be noticed in a complex with a ligand, which nearly always has only one. In 189 reactions with no outer waters, ωB97M-V/def2-QZVPPD was 2.9 kJ/mol from the main method on average (4.2% of their free energies' mean size). In 189 reactions with no outer waters, ωB97M-V by Psi4 was 0.9 kJ/mol from the main method on average (1.3% of their free energies' mean size).", "runs": "The runs below include those on rival forms, whose warnings needn't apply to the forms that are used."}, "results": [{"model": "with 12 outer waters", "equation": "[WO₂(H₃SiO₄)₂(H₂O)₂] ⇌ [WO₂(H₃SiO₄)₂(OH)(H₂O)]⁻ + H⁺", "known_error": "Against 183 pKa values of complexes and oxoacids that were measured, or follow from measured constants, ωB97M-V's values with 12 outer waters were 1.6 powers of ten off on average (26% of their mean size), with a mean error of −0.3. The other methods' average misses were: PBE0-D3(BJ) 2.2, r²SCAN-D4 2.6, CCSD(T) 2.1 (on 81). Between like-charged cases that differ only in the ion or the ligand, the 1548 changes were off by 55% of their measured mean size, and 90% of the 1221 of a power of ten or more had the right sign. Within one oxidation state, the 563 changes were off by 80% of their measured mean size, and 85% of the 362 of a power of ten or more had the right sign. The check of ωB97M-V, whose marks were 2 powers of ten, 50% and 85%, was missed. For the 50 with this case's charges, the mean error was −1.0, with a standard deviation of 2.2. For the 2 with this ion, the mean error was +1.5. For the 2 with this ligand, the mean error was +1.0.", "scatter": "Independent searches of one solute's outer waters scatter by about 6 kJ/mol, which here is a standard deviation of about 1.4 in the value.", "pKa": {"ωB97M-V": 4.7, "PBE0-D3(BJ)": 3.4, "r²SCAN-D4": 3.1}, "agreement": "The 3 methods agree in sign, and span 1.6, or 34% of ωB97M-V's value. They share the structures and the model of the water, whose errors aren't in that spread."}, {"model": "with no outer waters", "equation": "[WO₂(H₃SiO₄)₂(H₂O)₂] ⇌ [WO₂(H₃SiO₄)₂(OH)]⁻ + H₂O + H⁺", "known_error": "Against 184 pKa values of complexes and oxoacids that were measured, or follow from measured constants, ωB97M-V's values with no outer waters were 3.7 powers of ten off on average (61% of their mean size), with a mean error of −1.6. The other methods' average misses were: PBE0-D3(BJ) 3.7, r²SCAN-D4 3.6, LC-ωPBE-D3(BJ) 3.8, CCSD(T) 4.3 (on 98). Between like-charged cases that differ only in the ion or the ligand, the 1583 changes were off by 91% of their measured mean size, and 87% of the 1256 of a power of ten or more had the right sign. Within one oxidation state, the 564 changes were off by 118% of their measured mean size, and 85% of the 363 of a power of ten or more had the right sign. The check of ωB97M-V, whose marks were 2 powers of ten, 50% and 85%, was missed. For the 51 with this case's charges, the mean error was −1.4, with a standard deviation of 3.9. For the 2 with this ion, the mean error was +1.0. For the 2 with this ligand, the mean error was +2.7.", "pKa": {"ωB97M-V": 0.9, "PBE0-D3(BJ)": 2.7, "r²SCAN-D4": 2.4, "LC-ωPBE-D3(BJ)": 2.8}, "agreement": "The 4 methods agree in sign, and span 1.9. They share the structures and the model of the water, whose errors aren't in that spread.", "in_another_continuum": {"ωB97M-V in C-PCM": 3.0}}], "free_energy's_parts_kJ_per_mol": {"ωB97M-V energy in a vacuum": 1315.2, "ωB97M-V SMD solvation": -117.0, "the protons' cited hydration": -1112.5, "B3LYP-D4 nuclear motion, with spin and symmetry": -80.5, "total with no outer waters": 5.1, "ωB97M-V change to the model with outer waters": 21.9, "total with 12 outer waters": 27.0}, "species": [{"species": "[WO₂(H₃SiO₄)₂(H₂O)₂]", "spin": "singlet", "coordination_number": 6, "shape": "distorted octahedral", "opposite_each_other": ["H₂O and O", "H₂O and O"], "bonds_to_the_centre": [{"donor": "O of H₃SiO₄", "B3LYP-D4_lengths_Å": [1.937, 1.937], "ωB97M-V_bond_orders": [0.7, 0.7]}, {"donor": "O", "B3LYP-D4_lengths_Å": [1.733, 1.733], "ωB97M-V_bond_orders": [1.67, 1.67]}, {"donor": "H₂O", "B3LYP-D4_lengths_Å": [2.335, 2.34], "ωB97M-V_bond_orders": [0.21, 0.21]}], "ωB97M-V_charges_e": {"W": 2.06, "H₃SiO₄, on average": -0.39, "O, on average": -0.71, "H₂O, on average": 0.07}, "the_ligands'_movable_protons_are_on": {"O": 6}, "most_positive_proton": {"on": "O", "ωB97M-V_charge_e": 0.434, "B3LYP-D4_bond_length_Å": 0.969}, "ωB97M-V_levels_eV": {"highest filled": -10.719, "lowest empty": 0.455}, "ωB97M-V_dipole_D": 23.39, "ωB97M-V_SMD_solvation_energy_kJ_per_mol": -231.3, "B3LYP-D4_zero_point_energy_kJ_per_mol": 396.7, "symmetry_number": 2, "searched": {"relaxations by the learned potential": 308, "constitutions ranked by DFT": 26, "forms that DFT began to relax": 9}, "other_forms": [{"form": "[WO(H₃SiO₄)₂(OH)₂(H₂O)]", "spin": "singlet", "shape": "octahedral", "donors": {"O of H₃SiO₄": 2, "OH": 2, "H₂O": 1, "O": 1}, "the_ligands'_movable_protons_are_on": {"O": 6}, "free_energy_above_it_with_no_outer_waters_kJ_per_mol": {"ωB97M-V": 3.7, "PBE0-D3(BJ)": 0.1, "r²SCAN-D4": -2.2, "LC-ωPBE-D3(BJ)": -0.1}}], "B3LYP-D4_harmonic_wavenumbers_cm⁻¹": "4 42 65 68 79 100 116 142 144 151 163 176 184 196 210 212 219 226 229 238 263 275 304 307 320 331 337 340 362 388 389 407 410 487 492 494 514 544 575 754 764 768 773 775 778 816 845 882 889 891 893 896 932 941 943 993 1065 1565 1573 3529 3535 3598 3601 3800 3800 3803 3803 3809 3809", "B3LYP-D4_atoms_Å": "W 0.000 0.000 0.000; O -1.373 -1.367 0.026; Si -2.550 -2.088 0.855; O -3.173 -3.256 -0.092; O -3.635 -0.908 1.223; O -1.859 -2.678 2.226; O 0.941 1.429 0.908; Si 1.121 2.286 2.259; O 2.294 3.385 1.997; O 1.505 1.207 3.440; O -0.343 2.971 2.566; O -0.439 0.827 -1.459; O 1.352 -0.962 -0.501; O 0.252 -0.890 2.144; O -1.756 1.121 1.066; H -3.868 -3.843 0.243; H -4.366 -1.067 1.840; H -2.400 -2.982 2.971; H 2.553 4.003 2.696; H 1.520 1.467 4.374; H -0.530 3.403 3.413; H 0.621 -0.346 2.872; H -0.409 -1.517 2.505; H -2.562 0.629 1.327; H -1.557 1.799 1.746", "forms_compared_with_outer_waters": {"about": "Each is from its own search, and as DFT left it. Their free energies are by ωB97M-V and the learned potential's vibrations, and are unsure by about 10 kJ/mol. ", "forms": [{"form": "[WO₂(H₃SiO₄)₂(H₂O)₂]", "spin": "singlet", "shape": "octahedral", "donors": {"O of H₃SiO₄": 2, "O": 2, "H₂O": 2}, "the_ligands'_movable_protons_are_on": {"O": 6}, "free_energy_kJ_per_mol": 0}, {"form": "[WO(H₃SiO₄)₂(OH)₂(H₂O)]", "spin": "singlet", "shape": "octahedral", "donors": {"O of H₃SiO₄": 2, "OH": 2, "H₂O": 1, "O": 1}, "the_ligands'_movable_protons_are_on": {"O": 6}, "free_energy_kJ_per_mol": 32}]}, "its_clusters_with_outer_waters": [{"hydrogen_bonds_given_to_the_outer_waters": 5, "hydrogen_bonds_taken_from_them": 7, "ωB97M-V_charge_on_them_e": 0.17, "B3LYP-D4_bonds_to_the_centre_Å": {"O of H₃SiO₄": [1.925, 1.931], "O": [1.739, 1.746], "H₂O": [2.301, 2.324]}, "ωB97M-V_chemical_potential_less_that_with_no_outer_waters_kJ_per_mol": -10.4}], "the_first_cluster's_B3LYP-D4_atoms_Å": "W 0.000 0.000 0.000; O -1.459 -1.263 0.066; Si -2.534 -1.896 1.110; O -3.569 -2.838 0.285; O -3.323 -0.656 1.840; O -1.654 -2.741 2.220; O 0.973 1.462 0.790; Si 1.128 2.456 2.063; O 2.423 3.424 1.927; O 1.229 1.537 3.441; O -0.264 3.297 2.130; O -0.234 0.637 -1.601; O 1.322 -1.122 -0.212; O -0.076 -0.504 2.244; O -1.747 1.331 0.759; H -4.222 -3.294 0.879; H -3.259 -0.536 2.829; H -2.129 -3.030 3.043; H 3.312 2.950 1.868; H 2.083 1.430 3.888; H -0.408 3.950 2.885; H 0.497 -0.050 2.894; H -0.374 -1.367 2.588; H -2.436 0.818 1.243; H -1.501 2.100 1.316; O -3.272 -3.125 4.326; H -3.069 -3.644 5.119; H -3.247 -2.176 4.596; O -0.415 5.071 4.053; H 0.527 5.377 4.003; H -0.507 4.661 4.927; O -1.006 1.179 5.199; H -0.232 1.305 4.612; H -0.629 0.926 6.056; O -0.909 4.807 -0.239; H -0.714 4.282 0.561; H -1.146 4.145 -0.926; O 2.199 5.719 3.543; H 2.410 4.945 2.975; H 2.818 5.661 4.286; O 4.596 1.963 1.747; H 5.135 1.963 2.553; H 4.273 1.026 1.646; O 3.680 -0.565 1.392; H 3.347 -1.058 2.179; H 2.952 -0.652 0.746; O -1.567 2.997 -2.279; H -2.516 2.803 -2.254; H -1.133 2.142 -2.063; O -3.126 -0.378 4.485; H -2.326 0.154 4.736; H -3.882 0.089 4.873; O 1.056 -3.446 1.503; H 0.116 -3.386 1.766; H 1.160 -2.731 0.843; O -5.071 -3.913 2.299; H -4.560 -3.666 3.102; H -5.939 -3.496 2.414; O 2.583 -2.127 3.415; H 1.977 -1.595 3.951; H 1.996 -2.637 2.804"}, {"species": "[WO₂(H₃SiO₄)₂(OH)]⁻", "spin": "singlet", "coordination_number": 5, "shape": "distorted trigonal bipyramidal", "opposite_each_other": ["O of H₃SiO₄ and OH"], "bonds_to_the_centre": [{"donor": "O of H₃SiO₄", "B3LYP-D4_lengths_Å": [1.985, 1.989], "ωB97M-V_bond_orders": [0.6, 0.6]}, {"donor": "O", "B3LYP-D4_lengths_Å": [1.739, 1.756], "ωB97M-V_bond_orders": [1.62, 1.55]}, {"donor": "OH", "B3LYP-D4_lengths_Å": [1.955], "ωB97M-V_bond_orders": [0.74]}], "ωB97M-V_charges_e": {"W": 2.12, "H₃SiO₄, on average": -0.57, "O, on average": -0.76, "OH": -0.45}, "the_ligands'_movable_protons_are_on": {"O": 6}, "most_positive_proton": {"on": "O", "ωB97M-V_charge_e": 0.431, "B3LYP-D4_bond_length_Å": 0.969}, "ωB97M-V_levels_eV": {"highest filled": -10.717, "lowest empty": 0.532}, "ωB97M-V_dipole_D": 10.63, "ωB97M-V_SMD_solvation_energy_kJ_per_mol": -317.5, "B3LYP-D4_zero_point_energy_kJ_per_mol": 300.5, "symmetry_number": 1, "searched": {"relaxations by the learned potential": 616, "constitutions ranked by DFT": 50, "forms that DFT began to relax": 18}, "other_forms": [{"form": "[WO₂(H₃SiO₄)₂(OH)(H₂O)]⁻", "spin": "singlet", "shape": "octahedral", "donors": {"O of H₃SiO₄": 2, "OH": 1, "O": 2, "H₂O": 1}, "the_ligands'_movable_protons_are_on": {"O": 6}, "free_energy_above_it_with_no_outer_waters_kJ_per_mol": {"ωB97M-V": 10.5, "PBE0-D3(BJ)": 16.7, "r²SCAN-D4": 8.9, "LC-ωPBE-D3(BJ)": 15.2}}, {"form": "[WO₂(H₂SiO₄)(H₃SiO₄)(H₂O)]⁻", "spin": "singlet", "shape": "octahedral", "donors": {"O of H₂SiO₄": 2, "O of H₃SiO₄": 1, "H₂O": 1, "O": 2}, "the_ligands'_movable_protons_are_on": {"O": 5}, "free_energy_above_it_with_no_outer_waters_kJ_per_mol": {"ωB97M-V": 12.8, "PBE0-D3(BJ)": 15.5, "r²SCAN-D4": 13.3, "LC-ωPBE-D3(BJ)": 14.3}}], "B3LYP-D4_harmonic_wavenumbers_cm⁻¹": "35 40 53 55 85 115 123 145 165 186 188 200 212 215 228 253 271 290 301 310 312 335 339 350 384 391 400 420 466 489 509 574 656 738 778 789 799 808 851 854 874 884 889 896 913 921 972 1005 1043 1066 3432 3599 3790 3807 3811 3812 3815", "B3LYP-D4_atoms_Å": "W 0.000 0.000 0.000; O 0.902 1.668 -0.588; Si 0.996 3.252 -0.312; O 1.222 3.667 1.254; O -0.383 3.932 -0.907; O 2.326 3.776 -1.126; O -1.170 1.313 0.930; Si -1.700 1.628 2.416; O -0.790 2.907 2.932; O -3.289 2.009 2.504; O -1.534 0.315 3.380; O -1.176 -0.612 -1.125; O 1.635 -0.818 -0.693; O 0.025 -1.032 1.420; H -0.970 3.331 3.785; H -0.522 4.879 -0.764; H -0.956 -0.375 2.994; H 2.580 4.706 -1.039; H -3.576 2.875 2.177; H 2.066 -0.348 -1.424; H 0.509 3.452 1.900", "its_clusters_with_outer_waters": [{"its_form_in_this_cluster": {"form": "[WO₂(H₃SiO₄)₂(OH)(H₂O)]⁻", "spin": "singlet", "shape": "octahedral", "donors": {"O of H₃SiO₄": 2, "O": 2, "OH": 1, "H₂O": 1}, "the_ligands'_movable_protons_are_on": {"O": 6}}, "hydrogen_bonds_given_to_the_outer_waters": 4, "hydrogen_bonds_taken_from_them": 8, "ωB97M-V_charge_on_them_e": -0.11, "B3LYP-D4_bonds_to_the_centre_Å": {"O of H₃SiO₄": [1.963, 2.04], "O": [1.747, 1.764], "OH": [1.945], "H₂O": [2.469]}, "ωB97M-V_chemical_potential_less_that_with_no_outer_waters_kJ_per_mol": -4.7}], "the_first_cluster's_B3LYP-D4_atoms_Å": "W 0.000 0.000 0.000; O 0.659 1.930 0.045; Si 0.563 3.475 -0.309; O 0.195 4.397 1.006; O -0.690 3.594 -1.411; O 1.948 4.028 -0.957; O -1.675 0.797 0.641; Si -2.735 1.949 0.973; O -2.025 3.026 2.009; O -3.201 2.744 -0.396; O -4.098 1.353 1.636; O -0.776 -1.448 -0.642; O 1.601 -0.249 -1.074; O 0.587 -0.530 1.557; H -2.604 3.638 2.491; H -0.760 4.386 -1.967; H -4.153 0.357 1.739; H 2.143 5.008 -1.032; H -2.464 3.194 -0.863; H 2.100 0.540 -1.393; H -0.583 4.061 1.508; O 1.912 -1.603 -3.430; H 1.743 -1.265 -2.518; H 1.567 -0.872 -3.980; O 2.381 6.638 -1.090; H 3.290 6.879 -0.853; H 1.823 6.934 -0.325; O -3.480 -1.750 -0.825; H -2.494 -1.745 -0.787; H -3.683 -0.927 -1.320; O -3.598 0.661 -2.233; H -4.105 0.836 -3.040; H -3.669 1.472 -1.683; O 0.728 7.105 1.033; H 0.445 6.163 1.087; H -0.075 7.599 0.808; O 2.896 1.809 -2.417; H 2.241 1.692 -3.142; H 2.686 2.670 -1.999; O 0.944 0.961 -4.228; H 0.214 0.914 -3.568; H 0.573 1.413 -5.000; O 4.516 -0.440 -3.193; H 3.693 -0.957 -3.334; H 4.175 0.417 -2.872; O -0.854 0.936 -2.119; H -1.800 0.698 -2.270; H -0.862 1.916 -2.051; O -5.252 2.826 3.698; H -4.886 2.281 2.966; H -5.886 3.417 3.267; O -4.014 -1.277 1.755; H -4.782 -1.788 2.052; H -3.874 -1.513 0.793; O -1.573 -1.552 3.209; H -0.855 -1.212 2.640; H -2.389 -1.460 2.675"}], "run_times": ["a search by a learned potential (OrbMol-v2, with a cheap continuum), with single points and forces by B3LYP-D4 in C-PCM water in PySCF, 2 runs (27 to 28 atoms): 692 to 1,093 s each on 16 vCPUs (AMD EPYC, Intel Xeon).", "relaxation of the likeliest forms by B3LYP-D4 in C-PCM water, in PySCF, 3 runs (24 to 25 atoms): 711 to 1,092 s each on 16 vCPUs (AMD EPYC).", "a search by a learned potential (OrbMol-v2, with a cheap continuum), with single points by B3LYP-D4 in C-PCM water in PySCF (3 atoms): 18 s on 8 vCPUs (AMD EPYC).", "relaxation of the likeliest forms by B3LYP-D4 in C-PCM water, in PySCF (3 atoms): 17 s on 4 vCPUs (AMD EPYC).", "vibrations by B3LYP-D4 in C-PCM water, in PySCF (3 atoms): 5 s on 4 vCPUs (AMD EPYC).", "def2-TZVPD single points in PySCF, in four functionals in SMD water, and in ωB97M-V also in C-PCM and a vacuum, 2 runs (3 to 18 atoms): 11 to 844 s each on 4 vCPUs (AMD EPYC).", "def2-TZVPD single points in PySCF, in four functionals in SMD water, and in ωB97M-V also in C-PCM and a vacuum, 8 runs (21 to 25 atoms): 678 to 1,067 s each on 8 vCPUs (AMD EPYC, Intel Xeon).", "vibrations by B3LYP-D4 in C-PCM water, in PySCF, 5 runs (21 to 25 atoms): 760 to 1,553 s each on 16 vCPUs (AMD EPYC).", "a search for forms with more bound waters by a learned potential (OrbMol-v2, with a cheap continuum), with single points by B3LYP-D4 in C-PCM water in PySCF, 2 runs (27 to 28 atoms): 100 to 196 s each on 8 vCPUs (AMD EPYC, Intel Xeon).", "a search of outer waters by a learned potential (OrbMol-v2, with a cheap continuum), 4 runs (57 to 61 atoms): 647 to 1,260 s each on 32 vCPUs (AMD EPYC, Intel Xeon).", "relaxation with outer waters by B3LYP-D4 in C-PCM water, in PySCF, 8 runs (57 to 61 atoms): 1,375 to 3,382 s each on 32 vCPUs (AMD EPYC, Intel Xeon).", "a search of outer waters by a learned potential (OrbMol-v2, with a cheap continuum), with a closed-shell stand-in for the centre, 4 runs (57 to 61 atoms): 1,059 to 2,568 s each on 32 vCPUs (AMD EPYC, Intel Xeon).", "def2-TZVPD single points in PySCF, in three functionals in SMD water, 4 runs (57 to 61 atoms): 1,258 to 1,594 s each on 32 vCPUs (AMD EPYC).", "vibrations with outer waters by B3LYP-D4 in C-PCM water, in PySCF, 7 runs (57 to 61 atoms): 3,419 to 4,343 s each on 32 vCPUs (AMD EPYC, Intel Xeon).", "a search by a learned potential (OrbMol-v2, with a cheap continuum and a closed-shell stand-in for the centre), with single points and forces by B3LYP-D4 in C-PCM water in PySCF (27 atoms): 924 s on 16 vCPUs (AMD EPYC)."]}